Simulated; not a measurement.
{"formula": "LaNiSb", "space_group": "P6_3mc", "property": "relaxed structure and formation energy", "method": {"name": "r²SCAN", "program": "dft", "known_error": "On compounds other than oxides and halides in our tests, it missed measured formation enthalpies by 0.06 eV per atom and volumes by 1.6% on average. Its competing phases and elements may have used any of our builds. Put on one zero, their energies agreed within 0.13 meV per atom in nine of ten, but about one magnetic run in fifty ended in another state."}, "notes": ["A learned potential took the relaxation's first steps, and DFT finished it. No distortion of lower symmetry was looked for, except any that an order of spins or orbitals brings, so the crystal may be unstable against one.", "The values with spin–orbit coupling rest on a further run, with no atom moved. All the others leave it out.", "The hull is built from a list of measured and predicted phases of these elements, in the same method. Most of those were relaxed by a learned potential and then loosely by DFT, which in a few left the potential's cell as it was.", "In our tests the cohesive energies of 22 transition metals missed by 0.4 eV per atom on average, and a compound carries its elements' errors in proportion.", "The states at the Fermi level are averaged over about 0.1 eV.", "The formation energy is relative to double hcp La, ferromagnetic fcc Ni and rhombohedral Sb."], "values": {"formation_energy_eV_per_atom": -0.968, "energy_above_hull_meV_per_atom": 54, "cohesive_energy_eV_per_atom": 4.68, "band_gap_eV": 0.0, "states_at_fermi_level_per_eV_per_atom": 0.33, "unenhanced_sommerfeld_coefficient_mJ_per_K2_per_mol_of_atoms": 0.78, "density_g_per_cm3": 7.42, "volume_Å3_per_atom": 23.82, "magnetic_order": "none", "formation_energy_with_spin_orbit_eV_per_atom": -0.969, "band_gap_with_spin_orbit_eV": 0.0, "states_at_fermi_level_with_spin_orbit_per_eV_per_atom": 0.33, "dimensions_of_bonding": 3, "is_polar": true, "nearest_neighbours_Å": {"Ni–Sb": 2.54, "La–Ni": 3.27}, "neighbours": {"La": "6 Ni (3 at 3.27 and 3 at 3.36 Å) and 6 Sb (3 at 3.31 and 3 at 3.32 Å)", "Ni": "3 Sb at 2.54 Å and 6 La (3 at 3.27 and 3 at 3.36 Å)", "Sb": "3 Ni at 2.54 Å and 6 La (3 at 3.31 and 3 at 3.32 Å)"}, "lowest_mixture_of_other_formulas": [{"formula": "LaSb", "space_group": "Fm-3m", "share_of_atoms": 0.667, "formation_energy_eV_per_atom": -1.534, "structure_is_from": "the Materials Project"}, {"formula": "Ni", "share_of_atoms": 0.333}], "energy_above_that_mixture_meV_per_atom": 54}, "structure": {"cell": {"a": 4.398, "c": 8.531}, "sites": [["La", "2a", 0, 0, 0], ["Ni", "2b", "1/3", "2/3", 0.2416], ["Sb", "2b", "1/3", "2/3", 0.7507]], "relaxed_in": "r²SCAN", "before_relaxation": {"source": "a calculated one from the Alexandria database", "space_group": "P6_3mc", "cell": {"a": 4.432, "c": 8.422}, "sites": [["La", "2a", 0, 0, 0], ["Ni", "2b", "1/3", "2/3", 0.2285], ["Sb", "2b", "1/3", "2/3", 0.7525]]}}, "notes_on_the_results": {"notes": ["Another structure of this formula, one from the Materials Project in space group P6_3/mmc, is level with the crystal, and has nearly the same volume.", "No lower state came from starting with parallel spins."]}, "run_times": {"relaxation_and_ground_state": ["The learned potential PET-OMat, first guess at the structure, which DFT may not use (6 atoms): 9 s on 4 vCPUs (Intel Xeon).", "r²SCAN single point, 4 runs (6 atoms): from 7 s (256 k-points, light settings) to 14 s (256 k-points, spin-polarised, light settings) on 4 vCPUs, summing to 42 s.", "r²SCAN relaxation, 2 runs (6 atoms, 405 k-points): 16 s (2 steps) and 23 s (6 steps) on 4 vCPUs (AMD EPYC).", "r²SCAN relaxation (6 atoms, 726 k-points, 6 steps): 17 s on 16 vCPUs (AMD EPYC).", "r²SCAN single point with band energies (6 atoms, 405 k-points, bands at 147 k-points): 30 s on 4 vCPUs (AMD EPYC).", "r²SCAN single point with density of states (6 atoms, 196 k-points, 1,568-point k-mesh for the density of states): 21 s on 4 vCPUs (AMD EPYC).", "r²SCAN+SOC single point with density of states (6 atoms, 196 k-points, 1,568-point k-mesh for the density of states): 26 s on 16 vCPUs (AMD EPYC).", "Together these used 21 vCPU-minutes."]}}